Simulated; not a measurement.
{"formula": "V3Pd7", "space_group": "C2/m", "property": "altermagnetism and spin splitting", "method": {"name": "r²SCAN", "program": "dft", "known_error": "Its classing of a given order agreed with a second analysis for all 137 antiferromagnets in our tests, so it is as sure as the calculated order and structure."}, "notes": ["The remaining notes are on the crystal's structure and ground state.", "r²SCAN can give a metal moments that are too large, or that the real one lacks, and can choose the wrong order."], "values": {"is_altermagnet": false, "largest_spin_moment_within_a_sphere_μB": 1.98}, "structure": {"cell": {"a": 14.006, "b": 3.888, "c": 5.48, "beta": 101.7}, "sites": [["V", "2a", 0, 0, 0], ["V", "4i", 0.1989, 0, 0.6074], ["Pd", "2c", 0, 0, 0.5], ["Pd", "4i", 0.2011, 0, 0.1103], ["Pd", "4i", 0.3957, 0, 0.6892], ["Pd", "4i", 0.4027, 0, 0.1948]], "relaxed_in": "r²SCAN", "starting_structure": "a calculated one from the Alexandria database"}, "ground_state": {"method": "r²SCAN", "program": "dft", "energy_above_hull_meV_per_atom": 23, "magnetic_order": "antiferromagnetic"}, "notes_on_the_results": {"notes": ["In the calculated order, spins are opposed in half of the V2–V2 pairs at 2.81 Å and in all of the V1–V2 pairs at 3.85 Å. An element's sites are numbered as they come in the structure. The real crystal's pattern can be another.", "It isn't an altermagnet, since a translation takes one spin's atoms to the other's, which makes the two spins' bands the same at every k-point. None of the orders that were searched is one."]}}